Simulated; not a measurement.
{"formula": "Rb3K2AuSb2", "space_group": "R-3m", "property": "electric field gradients and quadrupole couplings", "method": {"name": "r²SCAN+rVV10", "program": "dft", "known_error": "These runs use's own PAW data, which differ from the ground state's."}, "notes": ["The gradients are for atoms at rest. Vzz is the tensor's principal value of largest size. A coupling is the size of eQVzz/h, for the isotope's tabulated quadrupole moment Q (Stone, IAEA, INDC(NDS)-0833, 2021). A site's number counts its element's sites in the structure's order.", "Spin–orbit coupling is left out, which can move the gradients at and beside Au and Sb. In our tests it moved some heavy elements' by next to nothing, and Bi's in Bi₂Se₃ by over half.", "The remaining notes are on the crystal's structure and ground state.", "The gap in r²SCAN+rVV10 is typically 20 to 30% too narrow, by our tests.", "With spin–orbit coupling a gap in r²SCAN+rVV10 is usually too narrow, so it needn't be nearer the real one than the gap without."], "structure": {"cell": {"a": 6.016, "c": 28.842}, "sites": [["Rb", "3a", 0, 0, 0], ["Rb", "6c", 0, 0, 0.1362], ["K", "6c", 0, 0, 0.2841], ["Au", "3b", 0, 0, 0.5], ["Sb", "6c", 0, 0, 0.408]], "relaxed_in": "r²SCAN+rVV10", "starting_structure": "a calculated one from the Open Quantum Materials Database"}, "values": {"sites": {"Rb1": {"Vzz_1e21_V_per_m2": 0.55, "asymmetry": 0.0, "isotope": "87Rb", "quadrupole_coupling_size_MHz": 1.76, "highest_NQR_line_MHz": 0.881}, "Rb2": {"Vzz_1e21_V_per_m2": 4.8, "asymmetry": 0.0, "isotope": "87Rb", "quadrupole_coupling_size_MHz": 15.5, "highest_NQR_line_MHz": 7.75}, "K": {"Vzz_1e21_V_per_m2": 1.42, "asymmetry": 0.0, "isotope": "39K", "quadrupole_coupling_size_MHz": 2.07, "highest_NQR_line_MHz": 1.03}, "Au": {"Vzz_1e21_V_per_m2": -52.1, "asymmetry": 0.0, "Vzz_axis": "along c (towards a neighbouring Sb)", "isotope": "197Au", "quadrupole_coupling_size_MHz": 688, "highest_NQR_line_MHz": 344}, "Sb": {"Vzz_1e21_V_per_m2": 12.8, "asymmetry": 0.0, "isotope": "121Sb", "quadrupole_coupling_size_MHz": 168, "highest_NQR_line_MHz": 50.4}}}, "ground_state": {"method": "r²SCAN+rVV10", "program": "dft", "energy_above_hull_meV_per_atom": 0, "magnetic_order": "none"}, "notes_on_the_results": {"notes": ["By Löwdin's projections in the DFT code, Au's d orbitals hold 9.79 electrons, and dxy + dx²−y² − (dxz + dyz)/2 − dz² is +0.15, with z along the axis of Vzz. These counts move charge from anions to cations, so they compare only between sites with like neighbours, and to about 0.03 electron. A positive imbalance makes Vzz more positive, but uneven p orbitals, which aren't counted, often outweigh it.", "The gradient at Au is less sure than the known error says. Those of linear gold(I) were 11 to 38% too small, and those of square-planar gold(III) up to 1.9 mm/s off, most of all where the measured one is near zero."]}, "run_times": {"this_property": ["r²SCAN+rVV10 single point with electric field gradients (8 atoms, 196 k-points): 23 s on 4 vCPUs (Intel Xeon).", "r²SCAN+rVV10 single point (8 atoms, 196 k-points): 27 s on 4 vCPUs (Intel Xeon).", "Together these used 3.3 vCPU-minutes."]}}